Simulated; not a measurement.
{"material": "AlN/Al₀.₁₂₅Ga₀.₈₇₅N on AlN(0001)", "family": "junctions of wurtzite nitrides and oxides", "design": {"substrate": "AlN", "face": "0001", "first": "AlN", "second": "Al0.125Ga0.875N"}, "junction": "AlN/Al₀.₁₂₅Ga₀.₈₇₅N on AlN(0001)", "substrate": "AlN", "face": "0001", "method": "VASP. Each layer is strained to the substrate's lattice and relaxed in r²SCAN+rVV10. Its band edges are HSE06's, plus the shift that spin–orbit coupling gives the valence edge in r²SCAN. A superlattice of the two, relaxed in r²SCAN, lines them up. An alloy's conduction edge is the centre of its lowest unfolded valley.", "check_against_measurements": {"summary": "Against ten measured wurtzite junctions, all with GaN or ZnO as one side, changes in the barrier for holes were worse than predicting none. That comes from ScAlN on GaN, which missed a second-hand value (Jin et al., 2020, as quoted by Lonergan et al., 2026) by 0.79 eV. Our DFT code gives the same barrier within 0.01, and the cause is unchecked. Scandium was left out of these rules after that was seen. The other nine missed by 0.07 on average, where their measured barriers average only 0.11 and none is over 0.25, so they miss the bar too. Of four barriers for electrons, two came out at about half the measured value, and one at over twice it. Larger barriers are unchecked, and the gaps weren't scored.", "properties": {"barrier for electrons": {"bar": "missed, with only four measured junctions against the six needed, which were 0.18 eV off on barriers that average 0.33", "least_change_taken_as_resolved": "0.35 eV"}, "barrier for holes": {"bar": "missed, with an error in a change of 0.25 eV, or 0.09 without one junction with scandium, where predicting no change has 0.17 and the bar is half of that", "least_change_taken_as_resolved": "0.35 eV"}}, "failed": {"barrier for holes, counting one junction with scandium, which was then left out of the family": "an error in a change of 0.25 eV, against a bar of 0.09 and 0.17 for predicting no change"}}, "limits": "The atoms are at rest and the interfaces abrupt. Each layer is taken as coherent and uniform, whether or not it could be grown so. This method's gaps are mostly too small, by up to about 0.3 eV in cubic III–V compounds, 0.5 in cubic II–VI ones and 0.9 in ZnO, so it can close a narrow gap that is really open. On this polar face the layers' polarisation gives them fields. The barriers are the steps at the interfaces, without those. An alloy's small cell can split its top valence bands without any strain, which lifts its valence edge. The small cell also mixes the valleys, so the conduction edge can lie 0.3 eV above the cell's lowest level, and is then uncertain by about 0.1. The line-up is the mean over two cuts of the alloy's cell, of which the first is shown.", "definition": "A barrier is the step in energy that a carrier meets in passing from the first layer into the second, as the mean of the superlattice's two interfaces. For electrons it is the second layer's conduction edge less the first's, and for holes the first layer's valence edge less the second's.", "barriers_eV": {"HSE06": {"electrons": -1.284, "holes": -0.769}, "HSE06 with spin–orbit coupling": {"electrons": -1.284, "holes": -0.768}}, "alignment_as_calculated": "of type I, with both carriers in the second layer", "fields_along_0001_in_the_superlattices_layers_MV_per_cm": [5.4, -5.0], "first_layer": {"material": "AlN", "cell": "four atoms", "unstrained_a_by_Vegards_law_A": 3.102, "mean_strain_in_plane_percent": 0.0, "strain_along_growth_axis_percent": 0.0, "mean_tensile_stress_in_plane_GPa": 0.0, "mean_bond_lengths_A": {"Al–N": 1.888}, "band_gap_eV": {"HSE06": 5.637, "HSE06 with spin–orbit coupling": 5.636}, "HSE06_valleys_above_conduction_edge_eV": {"Γ": [-0.0], "U": [0.67, 0.67, 0.67], "K": [0.71], "M": [1.55, 1.55, 1.55]}, "r2SCAN_splitting_of_top_two_valence_bands_eV": 0.223, "structure_before_relaxing": {"cell_A": [[3.102, 0.0, 0.0], [-1.551, 2.686, 0.0], [0.0, 0.0, 4.97]], "symbols": ["Al", "N", "Al", "N"], "positions_A": [[-0.0, 1.791, 1.242], [-0.0, 1.791, 3.106], [1.551, 0.895, 3.728], [1.551, 0.895, 0.621]]}, "structure_after_relaxing": {"cell_A": [[3.102, 0.0, 0.0], [-1.551, 2.686, 0.0], [0.0, 0.0, 4.97]], "symbols": ["Al", "N", "Al", "N"], "positions_A": [[0.0, 1.791, 1.226], [-0.0, 1.791, 3.123], [1.551, 0.895, 3.711], [1.551, 0.895, 0.638]]}}, "second_layer": {"material": "Al0.125Ga0.875N", "cell": "one special quasirandom structure of 32 atoms", "unstrained_a_by_Vegards_law_A": 3.172, "mean_strain_in_plane_percent": -2.21, "strain_along_growth_axis_percent": 1.15, "mean_tensile_stress_in_plane_GPa": -10.7, "mean_bond_lengths_A": {"Al–N": 1.874, "Ga–N": 1.925}, "band_gap_eV": {"HSE06": 3.584, "HSE06 with spin–orbit coupling": 3.584}, "HSE06_valleys_above_conduction_edge_eV": {"Γ": [0.0], "U": [1.81, 1.82, 1.81], "K": [2.38], "M": [3.08, 3.09, 3.08]}, "r2SCAN_splitting_of_top_two_valence_bands_by_strain_and_the_cells_low_symmetry_eV": 0.007, "structure_before_relaxing": {"cell_A": [[6.204, 0.0, 0.0], [-3.102, 5.373, 0.0], [0.0, 0.0, 10.449]], "symbols": ["Al", "N", "Ga", "N", "Ga", "N", "Ga", "N", "Ga", "N", "Al", "N", "Ga", "N", "Ga", "N", "Ga", "N", "Ga", "N", "Ga", "N", "Ga", "N", "Ga", "N", "Ga", "N", "Ga", "N", "Ga", "N"], "positions_A": [[-0.0, 1.791, 1.306], [-0.0, 1.791, 3.265], [1.551, 0.895, 3.918], [1.551, 0.895, 0.653], [-0.0, 1.791, 6.531], [-0.0, 1.791, 8.49], [1.551, 0.895, 9.143], [1.551, 0.895, 5.878], [-1.551, 4.477, 1.306], [-1.551, 4.477, 3.265], [-0.0, 3.582, 3.918], [-0.0, 3.582, 0.653], [-1.551, 4.477, 6.531], [-1.551, 4.477, 8.49], [-0.0, 3.582, 9.143], [-0.0, 3.582, 5.878], [3.102, 1.791, 1.306], [3.102, 1.791, 3.265], [4.653, 0.895, 3.918], [4.653, 0.895, 0.653], [3.102, 1.791, 6.531], [3.102, 1.791, 8.49], [4.653, 0.895, 9.143], [4.653, 0.895, 5.878], [1.551, 4.477, 1.306], [1.551, 4.477, 3.265], [3.102, 3.582, 3.918], [3.102, 3.582, 0.653], [1.551, 4.477, 6.531], [1.551, 4.477, 8.49], [3.102, 3.582, 9.143], [3.102, 3.582, 5.878]]}, "structure_after_relaxing": {"cell_A": [[6.204, 0.0, 0.0], [-3.102, 5.373, 0.0], [0.0, 0.0, 10.429]], "symbols": ["Al", "N", "Ga", "N", "Ga", "N", "Ga", "N", "Ga", "N", "Al", "N", "Ga", "N", "Ga", "N", "Ga", "N", "Ga", "N", "Ga", "N", "Ga", "N", "Ga", "N", "Ga", "N", "Ga", "N", "Ga", "N"], "positions_A": [[-0.0, 1.793, 1.318], [-0.0, 1.831, 3.21], [1.543, 0.899, 3.911], [1.514, 0.913, 0.668], [0.0, 1.799, 6.52], [-0.0, 1.794, 8.457], [1.546, 0.895, 9.147], [1.549, 0.897, 5.851], [-1.548, 4.477, 1.325], [-1.518, 4.459, 3.269], [-0.0, 3.574, 3.9], [0.0, 3.542, 0.662], [-1.541, 4.474, 6.517], [-1.545, 4.478, 8.462], [-0.0, 3.579, 9.149], [0.0, 3.578, 5.79], [3.102, 1.79, 1.312], [3.102, 1.792, 3.247], [4.66, 0.899, 3.911], [4.69, 0.913, 0.668], [3.102, 1.788, 6.53], [3.102, 1.787, 8.473], [4.658, 0.895, 9.147], [4.655, 0.897, 5.851], [1.548, 4.477, 1.325], [1.518, 4.459, 3.269], [3.102, 3.584, 3.923], [3.102, 3.585, 0.644], [1.541, 4.474, 6.517], [1.545, 4.478, 8.462], [3.102, 3.584, 9.133], [3.102, 3.581, 5.861]]}}, "superlattice_before_relaxing": {"cell_A": [[6.204, 0.0, 0.0], [-3.102, 5.373, 0.0], [0.0, 0.0, 30.553]], "symbols": ["Al", "N", "Al", "N", "Al", "N", "Al", "N", "Al", "N", "Al", "N", "Al", "N", "Al", "N", "Al", "N", "Al", "N", "Al", "N", "Al", "N", "Al", "N", "Al", "N", "Al", "N", "Al", "N", "Al", "N", "Al", "N", "Al", "N", "Al", "N", "Al", "N", "Al", "N", "Al", "N", "Al", "N", "Al", "N", "Ga", "N", "Ga", "N", "Ga", "N", "Ga", "N", "Al", "N", "Ga", "N", "Ga", "N", "Ga", "N", "Ga", "N", "Ga", "N", "Ga", "N", "Ga", "N", "Ga", "N", "Ga", "N", "Ga", "N", "Al", "N", "Ga", "N", "Ga", "N", "Al", "N", "Ga", "N", "Ga", "N", "Ga", "N", "Ga", "N"], "positions_A": [[-0.0, 1.791, 1.226], [-0.0, 1.791, 3.123], [1.551, 0.895, 3.711], [1.551, 0.895, 0.638], [-0.0, 1.791, 6.196], [-0.0, 1.791, 8.093], [1.551, 0.895, 8.681], [1.551, 0.895, 5.608], [-0.0, 1.791, 11.166], [-0.0, 1.791, 13.063], [1.551, 0.895, 13.651], [1.551, 0.895, 10.578], [-1.551, 4.477, 1.226], [-1.551, 4.477, 3.123], [-0.0, 3.582, 3.711], [-0.0, 3.582, 0.638], [-1.551, 4.477, 6.196], [-1.551, 4.477, 8.093], [-0.0, 3.582, 8.681], [-0.0, 3.582, 5.608], [-1.551, 4.477, 11.166], [-1.551, 4.477, 13.063], [-0.0, 3.582, 13.651], [-0.0, 3.582, 10.578], [3.102, 1.791, 1.226], [3.102, 1.791, 3.123], [4.653, 0.895, 3.711], [4.653, 0.895, 0.638], [3.102, 1.791, 6.196], [3.102, 1.791, 8.093], [4.653, 0.895, 8.681], [4.653, 0.895, 5.608], [3.102, 1.791, 11.166], [3.102, 1.791, 13.063], [4.653, 0.895, 13.651], [4.653, 0.895, 10.578], [1.551, 4.477, 1.226], [1.551, 4.477, 3.123], [3.102, 3.582, 3.711], [3.102, 3.582, 0.638], [1.551, 4.477, 6.196], [1.551, 4.477, 8.093], [3.102, 3.582, 8.681], [3.102, 3.582, 5.608], [1.551, 4.477, 11.166], [1.551, 4.477, 13.063], [3.102, 3.582, 13.651], [3.102, 3.582, 10.578], [-0.0, 1.793, 16.228], [0.0, 1.831, 18.12], [1.543, 0.899, 18.821], [1.514, 0.913, 15.578], [0.0, 1.799, 21.43], [-0.0, 1.794, 23.368], [1.546, 0.895, 24.057], [1.549, 0.897, 20.761], [-1.548, 4.477, 16.235], [-1.518, 4.459, 18.18], [-0.0, 3.574, 18.811], [0.0, 3.542, 15.573], [-1.541, 4.474, 21.428], [-1.545, 4.478, 23.373], [-0.0, 3.579, 24.06], [0.0, 3.578, 20.7], [3.102, 1.79, 16.223], [3.102, 1.792, 18.158], [4.66, 0.899, 18.821], [4.69, 0.913, 15.578], [3.102, 1.788, 21.441], [3.102, 1.787, 23.383], [4.658, 0.895, 24.057], [4.655, 0.897, 20.761], [1.548, 4.477, 16.235], [1.518, 4.459, 18.18], [3.102, 3.584, 18.833], [3.102, 3.585, 15.554], [1.541, 4.474, 21.428], [1.545, 4.478, 23.373], [3.102, 3.584, 24.044], [3.102, 3.581, 20.772], [-0.0, 1.793, 26.657], [0.0, 1.831, 28.549], [1.543, 0.899, 29.25], [1.514, 0.913, 26.007], [-1.548, 4.477, 26.664], [-1.518, 4.459, 28.608], [-0.0, 3.574, 29.239], [0.0, 3.542, 26.001], [3.102, 1.79, 26.651], [3.102, 1.792, 28.586], [4.66, 0.899, 29.25], [4.69, 0.913, 26.007], [1.548, 4.477, 26.664], [1.518, 4.459, 28.608], [3.102, 3.584, 29.262], [3.102, 3.585, 25.983]]}, "superlattice_after_relaxing": {"cell_A": [[6.204, 0.0, 0.0], [-3.102, 5.373, 0.0], [0.0, 0.0, 30.553]], "symbols": ["Al", "N", "Al", "N", "Al", "N", "Al", "N", "Al", "N", "Al", "N", "Al", "N", "Al", "N", "Al", "N", "Al", "N", "Al", "N", "Al", "N", "Al", "N", "Al", "N", "Al", "N", "Al", "N", "Al", "N", "Al", "N", "Al", "N", "Al", "N", "Al", "N", "Al", "N", "Al", "N", "Al", "N", "Al", "N", "Ga", "N", "Ga", "N", "Ga", "N", "Ga", "N", "Al", "N", "Ga", "N", "Ga", "N", "Ga", "N", "Ga", "N", "Ga", "N", "Ga", "N", "Ga", "N", "Ga", "N", "Ga", "N", "Ga", "N", "Al", "N", "Ga", "N", "Ga", "N", "Al", "N", "Ga", "N", "Ga", "N", "Ga", "N", "Ga", "N"], "positions_A": [[0.0, 1.798, 1.232], [0.0, 1.794, 3.12], [1.551, 0.894, 3.718], [1.549, 0.897, 0.653], [-0.0, 1.79, 6.206], [0.0, 1.79, 8.094], [1.551, 0.895, 8.693], [1.55, 0.895, 5.606], [0.0, 1.79, 11.177], [0.0, 1.79, 13.062], [1.547, 0.896, 13.67], [1.552, 0.895, 10.58], [-1.544, 4.474, 1.226], [-1.547, 4.476, 3.116], [0.0, 3.582, 3.723], [0.0, 3.578, 0.593], [-1.552, 4.477, 6.206], [-1.552, 4.477, 8.094], [0.0, 3.582, 8.692], [-0.0, 3.582, 5.609], [-1.55, 4.478, 11.181], [-1.549, 4.479, 13.07], [0.0, 3.578, 13.666], [0.0, 3.582, 10.58], [3.102, 1.79, 1.239], [3.102, 1.79, 3.124], [4.653, 0.894, 3.718], [4.655, 0.897, 0.653], [3.102, 1.791, 6.204], [3.102, 1.791, 8.092], [4.653, 0.895, 8.693], [4.654, 0.895, 5.606], [3.102, 1.789, 11.184], [3.102, 1.788, 13.074], [4.657, 0.896, 13.67], [4.652, 0.895, 10.58], [1.544, 4.474, 1.226], [1.547, 4.476, 3.116], [3.102, 3.582, 3.715], [3.102, 3.581, 0.66], [1.552, 4.477, 6.206], [1.552, 4.477, 8.094], [3.102, 3.581, 8.695], [3.102, 3.582, 5.604], [1.55, 4.478, 11.182], [1.549, 4.479, 13.07], [3.102, 3.583, 13.661], [3.102, 3.581, 10.584], [0.0, 1.794, 16.21], [-0.0, 1.832, 18.114], [1.543, 0.9, 18.804], [1.514, 0.913, 15.561], [-0.0, 1.799, 21.417], [-0.0, 1.794, 23.368], [1.546, 0.896, 24.05], [1.549, 0.897, 20.757], [-1.547, 4.476, 16.22], [-1.517, 4.459, 18.175], [-0.0, 3.575, 18.797], [0.0, 3.542, 15.553], [-1.541, 4.474, 21.414], [-1.545, 4.478, 23.372], [-0.0, 3.579, 24.053], [-0.0, 3.579, 20.697], [3.102, 1.79, 16.208], [3.102, 1.792, 18.152], [4.661, 0.9, 18.804], [4.69, 0.913, 15.561], [3.102, 1.788, 21.429], [3.102, 1.787, 23.385], [4.658, 0.896, 24.05], [4.655, 0.897, 20.757], [1.547, 4.476, 16.22], [1.517, 4.459, 18.175], [3.102, 3.584, 18.817], [3.102, 3.585, 15.541], [1.541, 4.474, 21.414], [1.545, 4.478, 23.372], [3.102, 3.585, 24.035], [3.102, 3.581, 20.768], [-0.0, 1.794, 26.653], [-0.0, 1.832, 28.556], [1.543, 0.9, 29.249], [1.514, 0.914, 26.013], [-1.548, 4.477, 26.66], [-1.517, 4.459, 28.617], [-0.0, 3.575, 29.24], [-0.0, 3.543, 26.007], [3.102, 1.79, 26.647], [3.102, 1.792, 28.592], [4.661, 0.9, 29.249], [4.69, 0.914, 26.013], [1.548, 4.477, 26.66], [1.517, 4.459, 28.617], [3.102, 3.584, 29.26], [3.102, 3.586, 25.988]]}, "run_times": ["r²SCAN+rVV10 relaxation of a strained layer in VASP, 2 runs (4 to 32 atoms): 98 to 1,243 s each on 16 vCPUs (AMD EPYC, Intel Xeon).", "r²SCAN and HSE06 levels of a strained layer in VASP, 2 runs (4 to 32 atoms): 66 to 3,158 s each on 16 vCPUs (AMD EPYC).", "r²SCAN levels of a strained layer, without and with spin–orbit coupling, in VASP, 2 runs (4 to 32 atoms): 37 to 1,049 s each on 16 vCPUs (AMD EPYC, Intel Xeon).", "r²SCAN relaxation of the superlattice in VASP, 2 runs (96 atoms): 905 to 1,541 s each on 60 vCPUs (AMD EPYC, Intel Xeon)."]}